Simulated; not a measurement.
{"formula": "Ba3Pt8In", "space_group": "R3m", "property": "Bader charges", "method": {"name": "r²SCAN, with Bader's analysis of the density", "program": "our DFT code", "known_error": "In our tests on over 100 crystals, our DFT code's and VASP's mean charges of an element differed by 0.01 e in the median, and by about 0.3 e at most, in perchlorates, where our DFT code's match a calculation with all the electrons."}, "notes": ["Sites are numbered by element in the order of the structure's list, and are given only where an element's atoms differ by 0.05 e or more.", "A Bader charge is not an oxidation state: in a salt it's usually smaller, and in an alloy it also counts how the atoms share the space.", "Our own script averages the atoms' charges, and gives any maximum of the density on a bond between two like atoms of a non-metal or metalloid to those atoms.", "Electrons between the atoms, as in an electride, count as an atom's unless the density has a maximum there.", "The values leave out spin–orbit coupling."], "structure": {"cell": {"a": 5.581, "c": 27.319}, "sites": [["Ba", "3a", 0, 0, 0], ["Ba", "3a", 0, 0, 0.1264], ["Ba", "3a", 0, 0, 0.5035], ["Pt", "3a", 0, 0, 0.313], ["Pt", "3a", 0, 0, 0.8139], ["Pt", "9b", 0.166, 0.834, 0.8995], ["Pt", "9b", 0.1689, 0.8311, 0.3946], ["In", "3a", 0, 0, 0.6273]], "relaxed_in": "r²SCAN", "starting_structure": "a calculated one from the Alexandria database"}, "values": {"mean_charges_e": {"Ba": 1.25, "Pt": -0.56, "In": 0.71}, "charges_of_unlike_sites_e": {"Pt1": -0.48, "Pt2": -0.63, "Pt3": -0.55, "Pt4": -0.56}, "mean_basin_volumes_Å3": {"Ba": 21.2, "Pt": 20.4, "In": 19.2}}, "ground_state": {"method": "r²SCAN", "program": "our DFT code", "energy_above_hull_meV_per_atom": 34, "magnetic_order": "none"}, "run_times": {"this_property": ["Our DFT code, r²SCAN single point with Bader charges (12 atoms, 392 k-points): 72 s on 4 vCPUs (Intel Xeon)."]}}